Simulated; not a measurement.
{"formula": "MgGaRhO4", "space_group": "P4_122", "property": "lattice thermal conductivity", "of": {"temperature_K": 300}, "method": {"name": "the phonons' Boltzmann equation with three-phonon, four-phonon and isotope scattering, and wave-like tunnelling between branches, on forces from r²SCAN", "program": "The DFT code, phono3py 4.13 and FourPhonon 1.3, with our own scripts for the force constants", "known_error": "In our test of r²SCAN near 300 K on 44 crystals that are bonded in three dimensions, it lay typically 13% above single crystals' measured values and 50% above polycrystals', and one in ten was off by a factor of 2."}, "notes": ["The conductivity is a mean over directions, for the perfect lattice as it is at 0 K, whether or not that survives to this temperature.", "The force constants were fitted to the forces in 50 randomly displaced supercells, with Born charges found by perturbation theory with r²SCAN.", "The strongest bonds set the cubic forces' share, which says little of a loosely held atom.", "The carriers' medians are weighted by the heat that each mode carries, and that of the free path needn't be the product of the other two. These medians follow whichever modes still carry the heat, so more scattering can raise them.", "Branches are counted from the lowest at each wavevector.", "The phonons' mesh has 245 wavevectors, and a listed mode's share of the heat is that of all its equivalent wavevectors together. The modes nearest Γ also stand for the longer waves that the mesh misses, so their shares, and those of the lowest frequencies, depend on the mesh.", "Tunnelling between branches is in the conductivity, and is left out of the shares of the heat and of the medians.", "The crystal is taken as perfectly ordered, and any mixing of its elements on one kind of site, as in a solid solution, would usually lower the conductivity, and greatly if their masses differ widely.", "An element's sites are numbered in the order in which the structure lists them.", "Wavevectors q are in the reciprocal axes of the conventional cell.", "The remaining notes are on the crystal's structure and ground state.", "In our tests on compounds of Rh, Ir, Pd, Pt or Au with oxygen or a halogen, the gap in r²SCAN was typically 30 to 50% narrower than HSE06's, which may itself be too wide."], "caution": "The crystal's structure or ground state is in some doubt; see the notes after the results.", "values": {"conductivity_W_per_m_K": 32, "conductivity_by_axis_W_per_m_K": {"a": 32, "b": 32, "c": 32}, "isotopically_pure_conductivity_W_per_m_K": 32, "conductivity_in_100_nm_grains_W_per_m_K": 11, "conductivity_by_axis_within_one_100_nm_grain_W_per_m_K": {"a": 11, "b": 11, "c": 11}, "frequency_below_which_heat_is_carried_in_100_nm_grains_cm-1": {"50%": 95, "90%": 182}, "percent_of_heat_by_the_lowest_three_branches_in_100_nm_grains": 66, "lattice_thermal_diffusivity_mm2_per_s": 11, "isochoric_heat_capacity_MJ_per_m3_K": 2.82, "heat_carriers": {"median_free_path_nm": 220, "median_speed_km_per_s": 3.9, "median_lifetime_ps": 47, "percent_of_heat_capacity_that_carries_half_the_heat": 0.52}, "frequency_below_which_heat_is_carried_cm-1": {"50%": 66, "90%": 124}, "percent_of_heat_by_frequency_cm-1": {"0 to 40": 22, "40 to 60": 20, "60 to 80": 18, "80 to 100": 18, "100 to 120": 10, "120 to 140": 5, "140 to 160": 1, "over 160": 5}, "percent_of_heat_by_branch": {"1": 25, "2": 35, "3": 24, "4": 7, "5": 3, "6": 0, "7 to 84": 5}, "modes_that_carry_the_most_heat": [{"branch": 2, "at": "q = (1/7, 0, 0)", "equivalent_wavevectors": 4, "frequency_cm-1": 32, "speed_km_per_s": 4.0, "lifetime_ps": 350, "percent_of_heat": 7.3}, {"branch": 3, "at": "q = (1/7, 0, 0)", "equivalent_wavevectors": 4, "frequency_cm-1": 57, "speed_km_per_s": 7.0, "lifetime_ps": 110, "percent_of_heat": 6.9}, {"branch": 3, "at": "q = (1/7, 0, 1/5)", "equivalent_wavevectors": 8, "frequency_cm-1": 81, "speed_km_per_s": 6.9, "lifetime_ps": 47, "percent_of_heat": 5.0}, {"branch": 1, "at": "q = (0, 0, 1/5)", "equivalent_wavevectors": 2, "frequency_cm-1": 31, "speed_km_per_s": 4.0, "lifetime_ps": 310, "percent_of_heat": 3.2}, {"branch": 2, "at": "q = (1/7, 0, 1/5)", "equivalent_wavevectors": 8, "frequency_cm-1": 39, "speed_km_per_s": 3.5, "lifetime_ps": 120, "percent_of_heat": 3.2}, {"branch": 2, "at": "q = (1/7, 1/7, 1/5)", "equivalent_wavevectors": 8, "frequency_cm-1": 55, "speed_km_per_s": 3.9, "lifetime_ps": 100, "percent_of_heat": 3.2}, {"branch": 2, "at": "q = (0, 0, 1/5)", "equivalent_wavevectors": 2, "frequency_cm-1": 32, "speed_km_per_s": 4.0, "lifetime_ps": 300, "percent_of_heat": 3.1}, {"branch": 1, "at": "q = (1/7, 1/7, 0)", "equivalent_wavevectors": 4, "frequency_cm-1": 45, "speed_km_per_s": 4.0, "lifetime_ps": 160, "percent_of_heat": 2.9}], "heat_capacity_weighted_anharmonic_linewidth_percent_of_frequency": 0.88, "cubic_forces_at_classical_thermal_displacements_percent_of_harmonic": 14, "four_phonon_percent_of_heat_carrying_phonons_scattering": 3, "tunnelling_percent_of_conductivity": 1}, "structure": {"cell": {"a": 5.971, "c": 8.437}, "sites": [["Mg", "4c", 0.2539, 0.2539, 0.375], ["Ga", "4a", 0, 0.2421, 0], ["Rh", "4b", 0.5, 0.2419, 0], ["O", "8d", 0.0144, 0.2426, 0.7632], ["O", "8d", 0.2429, 0.47, 0.992]], "relaxed_in": "r²SCAN", "starting_structure": "a calculated one from the Open Quantum Materials Database"}, "ground_state": {"method": "r²SCAN", "program": "dft", "energy_above_hull_meV_per_atom": 9, "magnetic_order": "none"}, "notes_on_the_results": {"notes": ["The conductivity would be 3% higher without four-phonon scattering, and unchanged in the relaxation-time approximation.", "Our own correction for the longest sound waves, which phono3py's mesh samples poorly, gives 19% of the conductivity.", "The grains' walls are taken to scatter every phonon. The conductivity in grains includes 0.47 W/(m K) of tunnelling, which was calculated again with the walls' scattering added to the modes' widths. The values by axis within one grain include tunnelling.", "By the fitted force constants, the lowest optical mode at Γ is 125 cm⁻¹, moving the atoms mostly perpendicular to c, with 42% of its kinetic energy on Ga, 36% on Rh and 21% on O (13% on O2); and the lowest mode of the waves that double the cell, at Z, is 77 cm⁻¹, moving the atoms mostly perpendicular to c, with 39% of its kinetic energy on Rh, 29% on Ga and 24% on O (13% on O2 and 11% on O1). A mode can be low because its atoms are heavy, so these shares needn't show which atom is held most loosely.", "A separate calculation of its harmonic spectrum, by frozen waves, found no imaginary mode at its own wavevectors.", "The remaining notes are on the crystal's structure and ground state.", "The crystal lies 9 meV per atom above another structure of this formula, one from OQMD in space group P4_122 too but with its atoms arranged differently."]}, "run_times": {"this_property": ["Drawing of randomly displaced supercells: 2 s on 4 vCPUs (AMD EPYC).", "r²SCAN single point, 54 runs: from 9 s (84 atoms, 4 k-points) to 66 s (140 atoms, 6 k-points) on 16 vCPUs (Intel Xeon), summing to 19 min.", "r²SCAN DFPT permittivity and Born charges with their ground state (28 atoms, 64 k-points, further k-points of its own for the field's response): 43 s on 16 vCPUs (Intel Xeon).", "phono3py and FourPhonon, phonon Boltzmann transport with three-phonon scattering and randomly sampled four-phonon processes, after a fit of force constants to given forces (28 atoms, 245 three-phonon q-points): 4.6 min on 16 vCPUs (AMD EPYC).", "Together these used 6.5 vCPU-hours."]}}